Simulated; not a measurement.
{"formula": "Ca2RhCuGa", "space_group": "Imm2", "property": "surface energy and work function", "of": {"face": "(0 1 0)", "termination": "Ca, with RhCuGa at 1.76 Å beneath it as cut"}, "method": {"name": "r²SCAN on a slab", "program": "dft", "known_error": "In our r²SCAN tests, work functions were 0.2 eV too low on average and up to 0.7 (37 faces of 16 crystals), and five elements' mean surface energies within 21% of measurement; compounds' are untested."}, "notes": ["The surface stress is rough: in our test on one face of a metal, it went from 0.8 to 1.9 N/m with the mesh and the thickness.", "The cut breaks 17.6 Ca–Ca (3.57 Å), 17.6 Ca–Ga (3.46 Å), 8.8 Ca–Cu (3.08 Å) and 8.8 Ca–Rh (3.08 Å) bonds per nm², for the two new faces together.", "The slab is bare and stoichiometric. A learned potential (PET-OMat) chose its cut and starting positions, from which r²SCAN relaxed it. A reconstruction may have been missed, and no other thickness was tried."], "values": {"surface_energy_J_per_m2": 0.72, "work_function_eV": 2.14, "tensile_surface_stress_averaged_over_directions_N_per_m": 1.4, "outer_atoms_move_out_from_slab_middle_A": {"Ca": -0.13}}, "structure": {"cell": {"a": 4.177, "b": 9.024, "c": 5.445}, "sites": [["Ca", "4d", 0, 0.305, 0], ["Rh", "2a", 0, 0, 0.253], ["Cu", "2a", 0, 0, 0.7477], ["Ga", "2b", 0, 0.5, 0.5088]], "relaxed_in": "r²SCAN", "starting_structure": "a calculated one from the Open Quantum Materials Database", "slab": {"atoms": 20, "thickness_A": 18.0, "surface_cell": {"a": 4.18, "b": 5.44, "gamma": 90.0}}}, "ground_state": {"method": "r²SCAN", "program": "dft", "energy_above_hull_meV_per_atom": 7, "magnetic_order": "none"}, "run_times": {"this_property": ["The learned potential PET-OMat, first guess at the structure, which DFT may not use (5 atoms): 8 s on 4 vCPUs (Intel Xeon).", "The learned potential PET-OMat, screening and relaxations of candidate slabs, 3 runs (at most 112 atoms): from 30 s (1 face) to 93 s (12 faces) on 16 vCPUs, summing to 2.6 min.", "r²SCAN relaxation in a fixed cell, 5 runs (cell with vacuum): from 38 s (15 atoms, 81 k-points, 4 steps) to 92 s (40 atoms, 28 k-points, 5 steps) on 16 vCPUs (Intel Xeon), summing to 4.5 min.", "r²SCAN single point, 7 runs: from 20 s (15 atoms, 169 k-points, cell with vacuum) to 89 s (40 atoms, 60 k-points, cell with vacuum) on 16 vCPUs, summing to 6.5 min.", "r²SCAN single point, 2 runs (5 atoms): 62 s (1,800 k-points) and 2.4 min (1,950 k-points) on 4 vCPUs (Intel Xeon).", "Together these used 3.9 vCPU-hours.", "These runs were for 5 cuts of its faces together."]}}